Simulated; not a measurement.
{"fragment": "SiCl3OCH(CH2N(CH3)2)(CH3)", "formula": "SiC5H12NOCl3", "face": "NiSi₂(111)", "about": "Part of a network of reactions for the thermal atomic layer deposition of NiSi2 on itself. The slab was cut from the crystal at rev-vdW-DF2's lattice (a = 5.437 Å), and is 10.9 Å thick, with its lowest 50% of atoms held and Si outermost. In rev-vdW-DF2 it had the lowest surface energy of 18 endings of 9 low-index faces that aren't polar, each in its smallest cell, at chemical potentials midway between those of the film's equilibria with its two neighbouring solids. In rev-vdW-DF2's tests of this slab with Cl, CO and an adatom, a finer k-mesh than the energies' moved an energy of adsorption by up to 0.02 eV (2.5%), a wider cell (where the site was the same) by 0.009 eV (1.1%), and more held layers by 0.01 eV (1.2%), where the percentages are of those energies' mean size.", "method": "Plane-wave PAW DFT. rev-vdW-DF2 made the structures and vibrations, from starts that learned potentials proposed, and r²SCAN+rVV10, optB88-vdW and RPBE are single points on those structures. optB88-vdW is close kin to rev-vdW-DF2, so their agreement shows little, and RPBE has no dispersion, so it binds large fragments too weakly. A star marks what is adsorbed. Each fragment is alone in its cell on a clean face, where a film that grows is crowded and rough. Energies are electronic, with no zero-point energy unless they say so. The slab is Ni48Si96, with its lowest 72 atoms held, in a cell of 1.54 nm² by 30 Å, with a dipole correction. Its k-mesh is 2×2 shifted for structures and 2×2 shifted for energies, which are extrapolated from a Gaussian smearing of 0.2 eV. Each energy had a search for lower electronic states. rev-vdW-DF2's also tested for a magnet, and the other methods have spin only where it found one. Free molecules and solids were relaxed in rev-vdW-DF2 too, in cells and meshes of their own, and each method has one cutoff for them and the slab. Atoms count as bonded within 1.22 times the sum of their covalent radii plus 0.1 Å, and hollows of different stacking aren't told apart. Wavenumbers are with the slab held still, so by the reduced mass the stretch of a bond to one of its atoms is too low, by up to about half where that atom is much the lighter.", "search": "The learned potential PET-MAD relaxed 112 starts, which were made by bringing the free molecule down onto the face, so a form that lies behind a barrier isn't among them. It then tried 96 changes to the lowest. Another learned potential relaxed 144 more starts. DFT relaxed 4 of the proposed structures.", "known_errors": ["Against 9 binding energies of H, O and small molecules on Ru, Rh and Ir, derived from measurements, the mean absolute error was 0.33 eV (29% of the mean size) in rev-vdW-DF2, 0.49 (43%) in r²SCAN+rVV10, 0.33 (29%) in optB88-vdW and 0.29 (25%) in RPBE. In rev-vdW-DF2, all of them were too strong. RPBE's error is mostly that of NH₃ and two alkanes, which it binds too weakly or not at all. In rev-vdW-DF2, 7 differences between them of over 0.2 eV (0.61 on average) were 25% off, and 100% had the right sign. So rev-vdW-DF2 missed our pass mark (0.2 eV and 25%, with differences under 50% off and 85% right in sign). Trends between faces are barely tested. No measured case had a halogen, a precursor or a large ligand, or was on Mo or a compound.", "A random 75 early fragments were searched again, about three times as hard and from another seed. In rev-vdW-DF2 that found a state over 0.1 eV lower (3% of a mean formation energy) in 6 of them, by at most 0.8 eV. The larger ones among them had had about 50 to 65 starts on PET-MAD, where later ones have 112."], "first_starts_that_became_something_else_on_PET-MAD": {"cyclo[CH(CH3)CH2N(CH3)2SiCl3O]*": 5}, "adsorption_energy_eV": {"reaction": "SiCl3OCH(CH2N(CH3)2)(CH3)(g) → SiCl3OCH(CH2N(CH3)2)(CH3)*", "rev-vdW-DF2": -1.15, "r²SCAN+rVV10": -1.29, "optB88-vdW": -1.27, "RPBE": 0.16, "range": "1.45 eV, 150% of their mean size (0.14 eV without RPBE)", "signs": "differ, but only by RPBE's"}, "formation_energy_eV": {"reaction": "5 CH4(g) + NH3(g) + H2O(g) + SiH4(g) + 3 HCl(g) → SiCl3OCH(CH2N(CH3)2)(CH3)* + 10 H2(g)", "rev-vdW-DF2": 0.02, "r²SCAN+rVV10": 0.25, "optB88-vdW": -0.3, "RPBE": 3.16, "range": "3.46 eV, 371% of their mean size (0.55 eV without RPBE)", "signs": "differ"}, "desorption": {"about": "Whole, by detailed balance with an ideal gas, assuming that every collision sticks with no barrier, on 15 sites a nm². It may react sooner. The adsorbate's atoms vibrate harmonically on a rigid slab, with imaginary modes and those under 50 cm⁻¹ raised to that, which understates the entropy of what is loosely bound.", "°C": [200, 300, 400], "rev-vdW-DF2_zero_point_change_on_adsorbing_eV": 0.06, "free_energy_of_adsorption_at_10_Pa_eV": {"rev-vdW-DF2": [0.37, 0.67, 0.96], "r²SCAN+rVV10": [0.23, 0.52, 0.82], "optB88-vdW": [0.24, 0.54, 0.84]}, "log10_rate_constant_per_s": {"rev-vdW-DF2": [7.7, 9.5, 10.9], "r²SCAN+rVV10": [6.1, 8.3, 9.8], "optB88-vdW": [6.3, 8.4, 9.9], "range": [1.6, 1.2, 1.1]}, "unbound_at_this_structure_or_too_weakly_bound_for_a_rate_in": ["RPBE"]}, "in_rev-vdW-DF2": {"bonded": "N to 1 Si", "bonds_to_the_slab_Å": {"N10–Si(s)": [2.12]}, "own_bonds_Å": {"C1–C5": 1.52, "C5–C7": 1.52, "C7–N10": 1.49, "N10–C11": 1.48, "N10–C15": 1.49, "C5–O19": 1.45, "O19–Si20": 1.62, "Si20–Cl21": 2.04, "Si20–Cl22": 2.05, "Si20–Cl23": 2.04}, "bader_charge_e": -0.03, "bader_charges_e": {"C1": 0.01, "C5": 0.48, "C7": 0.26, "N10": -1.1, "C11": 0.27, "C15": 0.27, "O19": -1.36, "Si20": 2.97, "Cl21": -0.73, "Cl22": -0.75, "Cl23": -0.73}, "work_function_eV": {"clean": 4.74, "with_it": 4.07}, "largest_move_of_a_slab_atom_Å": 0.06, "wavenumbers_cm-1": "12 14 21 38 51 78 86 103 120 142 153 155 194 216 223 234 261 271 290 302 325 378 418 429 435 501 562 579 592 705 774 888 892 960 991 1002 1054 1073 1086 1121 1150 1168 1228 1289 1311 1346 1355 1371 1383 1400 1415 1422 1433 1439 1445 1446 1455 2906 2933 2941 2950 2955 2982 3003 3014 3017 3030 3036 3037", "structure_Å": "C1 0.00 0.00 4.12; H2 -0.16 0.26 5.17; H3 -0.97 -0.02 3.60; H4 0.61 0.78 3.65; C5 0.71 -1.35 4.01; H6 1.69 -1.27 4.49; C7 0.85 -1.73 2.54; H8 1.26 -0.85 2.01; H9 -0.14 -1.94 2.12; N10 1.74 -2.87 2.18; C11 3.12 -2.68 2.67; H12 3.77 -3.45 2.22; H13 3.15 -2.79 3.77; H14 3.48 -1.69 2.38; C15 1.21 -4.18 2.65; H16 1.22 -4.22 3.74; H17 0.18 -4.31 2.28; H18 1.85 -4.98 2.23; O19 0.02 -2.39 4.75; Si20 -1.53 -2.76 4.98; Cl21 -1.54 -4.72 5.57; Cl22 -2.66 -2.57 3.28; Cl23 -2.38 -1.62 6.44; Si(s) 1.77 -2.89 0.06"}, "run_times": ["a search for a fragment's poses with the learned potential PET-MAD (167 atoms): 1,816 s on 16 vCPUs (AMD EPYC).", "relaxations with a learned potential, and not DFT (167 atoms): 34 s on one shared H100.", "rev-vdW-DF2 relaxation of a slab, 5 runs (144 to 167 atoms): 56 to 836 s each on 16 vCPUs (AMD EPYC, Intel Xeon).", "rev-vdW-DF2 single point on a slab, with a search for lower electronic states, 3 runs (144 to 167 atoms): 43 to 832 s each on 16 vCPUs (AMD EPYC, Intel Xeon).", "r²SCAN+rVV10 single point on a slab, with a search for lower electronic states, 2 runs (144 to 167 atoms): 229 to 241 s each on 16 vCPUs (AMD EPYC).", "optB88-vdW single point on a slab, with a search for lower electronic states, 2 runs (144 to 167 atoms): 49 to 80 s each on 16 vCPUs (AMD EPYC).", "RPBE single point on a slab, with a search for lower electronic states, 2 runs (144 to 167 atoms): 35 to 91 s each on 16 vCPUs (AMD EPYC).", "rev-vdW-DF2 force constants of an adsorbate by finite differences in the DFT code, 4 runs (167 atoms): 1,224 to 4,592 s each on 16 vCPUs (AMD EPYC, Intel Xeon)."]}